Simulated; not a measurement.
{"fragment": "SiH3", "formula": "SiH3", "covered_by": "CH2CHCH2*, 4 in the cell, or 3.4 a nm²", "face": "CoSi(100)", "about": "Part of a network of reactions for the thermal atomic layer deposition of CoSi on itself. The slab was cut from the crystal at rev-vdW-DF2's lattice (a = 4.419 Å), and is 7.5 Å thick, with its lowest 50% of atoms held and Co and Si outermost. In rev-vdW-DF2 it had the lowest surface energy, by only 1 to 3%, of 29 endings of 6 low-index faces that aren't polar, each in its smallest cell, at chemical potentials midway between those of the film's equilibria with its two neighbouring solids. In rev-vdW-DF2's tests of this slab with Cl, CO and an adatom, a finer k-mesh than the energies' moved an energy of adsorption by up to 0.008 eV (0.5%), a wider cell (where the site was the same) by 0.005 eV (0.3%), and more held layers by 0.01 eV (0.7%), where the percentages are of those energies' mean size. The clean slab has no moment in rev-vdW-DF2, but r²SCAN+rVV10 has a magnetic state that is 20 meV an atom lower, which isn't used.", "method": "Plane-wave PAW DFT in our DFT code. rev-vdW-DF2 made the structures and vibrations, from starts that learned potentials proposed, and r²SCAN+rVV10, optB88-vdW and RPBE are single points on those structures. optB88-vdW is close kin to rev-vdW-DF2, so their agreement shows little. RPBE has no dispersion, so it binds large fragments too weakly, to the slab and to each other. A star marks what is adsorbed. Energies are electronic, with no zero-point energy unless they say so. PET-MAD ran with D3 dispersion. The slab is Co48Si48, with its lowest 48 atoms held, in a cell of 1.17 nm² by 22.5 Å, with a dipole correction. Its k-mesh is 2×2 shifted for structures and 3×3 for energies, which are extrapolated from a Gaussian smearing of 0.2 eV. Each energy had a search for lower electronic states. rev-vdW-DF2's also tested for a magnet, and the other methods have spin only where it found one. In a bond or a structure the slab's atoms are marked (s) and the layer's (l), and z is from the slab's highest atom under the layer alone. Atoms count as bonded within 1.22 times the sum of their covalent radii plus 0.1 Å, and hollows of different stacking aren't told apart. Wavenumbers are with the slab held still, so by the reduced mass the stretch of a bond to one of its atoms is too low, by up to about half where that atom is much the lighter. The layer is held still too, so the stretch of a heavy atom's bond to one of its light atoms can be several times too low. The layer's copies are spectators, and whatever the equation names is added to them. Every structure has that same count, which stay whole on the slab but are arranged anew, and its energy is taken against the layer alone, as its own search arranged it, which needn't be the lowest way. What is added can squeeze the spectators into the rest of a small cell, which can cost more than on a wide face at this coverage. Only a metal atom that is added, bare or in a complex, may bond to spectators, and not if one of its ligands is their like. Any other bond to one counts as another species, and so as another step. Whether such a layer would form, or last at a process's temperature, isn't tested here.", "the_layer_alone_in_rev-vdW-DF2": {"copies_by_their_bonds": {"C to 1 Co (×2); C to 1 Si": 4}}, "known_errors": ["Against 9 binding energies of H, O and small molecules on Ru, Rh and Ir, derived from measurements, the mean absolute error was 0.33 eV (29% of the mean size) in rev-vdW-DF2, 0.49 (43%) in r²SCAN+rVV10, 0.33 (29%) in optB88-vdW and 0.29 (25%) in RPBE. In rev-vdW-DF2, all of them were too strong. RPBE's error is mostly that of NH₃ and two alkanes, which it binds too weakly or not at all. In rev-vdW-DF2, 7 differences between them of over 0.2 eV (0.61 on average) were 25% off, and 100% had the right sign. So rev-vdW-DF2 missed our pass mark (0.2 eV and 25%, with differences under 50% off and 85% right in sign). Trends between faces are barely tested. No measured case had a halogen, a precursor or a large ligand, or was on Mo or a compound.", "That check is of clean faces. Among spectators only two values were checked, water's binding among O on Ru and CO's barrier to burning among O on Rh (with 0.44 of a layer, against the measured 0.5), and the mean absolute error was 0.18 eV (20% of the mean size) in rev-vdW-DF2, 0.33 (37%) in r²SCAN+rVV10, 0.18 (21%) in optB88-vdW and 0.27 (30%) in RPBE. These are too few for a pass.", "A lower arrangement may exist. A fragment that is no step's reactant has seldom had such a start.", "Of 161 random states and tops on covered faces, a search twice as long from another seed found one lower by over 0.1 eV for 29 (18%), by 1.12 eV at most, and only a higher one for 25. It found one for 1 of the 2 that had none.", "In 14 random cases with no spin in the narrower cells, VASP's r²SCAN+rVV10 gave the saddles' heights over their two ends within 0.008 eV of this program's on average (1.0% of their mean size), and 0.04 eV at worst."], "search": "The learned potential PET-MAD relaxed 68 starts, and then 32 changes to the lowest. Some were set aside, as a spectator broke up (2 starts); it bonded to a spectator (1 start). Another learned potential relaxed the lowest again. DFT relaxed 4 of the proposed structures.", "reaction": "SiH4(g) → SiH3* + 0.5 H2(g)", "its_energy_eV": {"covered": {"rev-vdW-DF2": -0.83, "r²SCAN+rVV10": -1.09, "optB88-vdW": -0.66, "RPBE": 0.15, "range": "1.24 eV, 182% of their mean size (0.43 eV without RPBE)", "signs": "differ, but only by RPBE's"}, "clean": {"rev-vdW-DF2": -1.21, "r²SCAN+rVV10": -1.45, "optB88-vdW": -1.03, "RPBE": -0.65}}, "rise_from_the_clean_face_eV": {"rev-vdW-DF2": 0.38, "r²SCAN+rVV10": 0.36, "optB88-vdW": 0.36, "RPBE": 0.8, "range": "0.44 eV, 93% of their mean size (0.02 eV without RPBE)", "signs": "agree"}, "in_rev-vdW-DF2": {"bonded": "Si to 2 Co and 1 Si; H to 1 Co", "bonded_on_the_clean_face": "Si to 2 Co and 2 Si; H to 1 Co", "bonds_to_the_slab_Å": {"Si1–Co(s)": [2.29, 2.33], "Si1–Si(s)": [2.49], "H4–Co(s)": [1.6]}, "own_bonds_Å": {"Si1–H2": 1.52, "Si1–H3": 1.5, "Si1–H4": 1.73}, "bader_charge_e": -0.02, "bader_charges_e": {"Si1": 1.71, "H2": -0.64, "H3": -0.63, "H4": -0.46}, "work_function_eV": {"the_layer_alone": 4.07, "with_it": 4.15}, "wavenumbers_cm-1": "168 213 315 401 478 587 630 968 1034 1597 1969 2098", "to_the_nearest_spectators_Å": ["H3–H(l) 1.70", "H2–H(l) 2.90", "Si1–H(l) 2.90"], "structure_Å": "Si1 0.00 0.00 1.23; H2 -1.28 -0.17 2.04; H3 0.83 0.72 2.25; H4 0.68 -1.58 1.42; Co(s) 0.11 0.76 -0.97; Si(s) -1.60 -0.95 -0.42; Co(s) 0.63 -1.70 -0.18; H(l) 2.52 0.62 2.08; H(l) -3.89 -1.41 1.90; H(l) 0.20 2.77 2.07"}, "run_times": ["a search for a fragment's layers with the learned potential PET-MAD (176 atoms): 5,891 s on 16 vCPUs (AMD EPYC).", "anneals by molecular dynamics, and relaxations with a learned potential, and not DFT (128 atoms): 136 s on one shared H100.", "relaxations with a learned potential, and not DFT, 2 runs (128 to 132 atoms): 2 s each on one shared H100.", "rev-vdW-DF2 relaxation of a slab in our DFT code, 9 runs (128 to 132 atoms): 84 to 301 s each on 16 vCPUs (AMD EPYC, Intel Xeon).", "rev-vdW-DF2 single point on a slab in our DFT code, with a search for lower electronic states, 4 runs (128 to 132 atoms): 35 to 891 s each on 16 vCPUs (AMD EPYC).", "a search for a fragment's poses with the learned potential PET-MAD (100 atoms): 205 s on 16 vCPUs (AMD EPYC).", "a search for a fragment's poses among spectators with the learned potential PET-MAD (132 atoms): 467 s on 16 vCPUs (Intel Xeon).", "r²SCAN+rVV10 single point on a slab in our DFT code, with a search for lower electronic states, 2 runs (128 to 132 atoms): 244 to 389 s each on 16 vCPUs (Intel Xeon).", "optB88-vdW single point on a slab in our DFT code, with a search for lower electronic states, 2 runs (128 to 132 atoms): 56 to 116 s each on 16 vCPUs (AMD EPYC, Intel Xeon).", "RPBE single point on a slab in our DFT code, with a search for lower electronic states, 2 runs (128 to 132 atoms): 41 to 46 s each on 16 vCPUs (AMD EPYC).", "rev-vdW-DF2 force constants of an adsorbate by finite differences in our DFT code (132 atoms): 852 s on 16 vCPUs (Intel Xeon)."]}